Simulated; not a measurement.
{"material": "Au(001) on MoN(0001) (δ-MoN structure)", "family": "metal films on conducting carbides and nitrides", "design": {"metal": "Au(001)", "substrate": "MoN(0001)"}, "interface": "Au(001) on MoN(0001) (δ-MoN structure)", "metal_structure": "fcc", "model": "A clean film on a clean face, at 0 K. It is strained to a common cell with at least six of its atoms to a layer, and never to a smaller one or a multiple of that, even where the two lattices match, so it usually meets the face at many different sites. The work of adhesion is the work to part them, or twice the metal's surface energy if that is less. The contact angle follows from it by the Young–Dupré equation.", "method": "r²SCAN+rVV10 with PAW at 450 eV, in the DFT code. The learned potential PET-MAD searched for the face's reconstruction and the film's placing, and DFT relaxed the lowest that it found, with the ceramic's lower half held and the film's outer layers rigid. There is no dipole correction. Each material's crystal and surface energy, and an insulator's band edges, were calculated once beforehand, and aren't among this design's timed runs.", "check_against_measurements": {"summary": "The work of adhesion was compared with published wetting, mostly read at second hand (Samsonov 1980, Xiao 1996, Nicholas 1998, Frage 2002, and others). Nearly all is of liquid drops, whose works were divided by 0.78, the median ratio of the liquids' measured tensions to the calculated surface energies. Only six pairs on these crystals were scored, too few for a verdict. Changes between Ag, Cu, Co and Ni on TiN were 0.89 J/m² off, against 1.68 for predicting none. The one change of substrate was 2.7 J/m² off, against a single doubtful angle for Co on ZrN, so the least change is supported only for a change of metal. On TiN and TiC, Ag, Cu, Co and Sn came out 0.5 to 1.2 J/m² too high. Pairs that reacted in the laboratory or were disputed were left out, though some are allowed here, such as Co on TiC. The angle was not scored, and the height is unchecked. Those six are all on the rock salt structure. Two that were found later, Cu on Mo₂C and Ag on Ti₂SnC, were missed by 0.1 and 0.2 J/m². The second was calculated to wet fully, so its value is just twice silver's surface energy. The other structures are unchecked, as are films of Sb, Bi and compounds.", "properties": {"work of adhesion": {"bar": "missed, with an error in a change of 1.30 J/m² where at most 0.45 was allowed, on 4 independent changes where 8 were needed", "least_change_taken_as_resolved": "1.5 J/m²"}}}, "caution": "Some of these results are doubtful; see the notes after them.", "work_of_adhesion_J_per_m2": 1.99, "work_to_part_J_per_m2": 1.99, "work_to_part_before_sides_relax_J_per_m2": 2.51, "work_to_part_by_PET_MAD_J_per_m2": 1.34, "given_back_as_sides_relax_J_per_m2": {"film": 0.47, "ceramic": 0.05}, "contact_angle_degrees": 65, "metal_surface_energy_J_per_m2": 1.39, "ceramic_surface_energy_mean_of_both_faces_J_per_m2": 2.77, "first_layer_above_highest_ceramic_atom_angstrom": 1.53, "first_layer_to_nearest_ceramic_atom": {"Au–N": {"least_angstrom": 2.08, "mean_angstrom": 2.53, "film_atoms": 10, "film_atoms_near_the_least": 5, "near_means_within_angstrom": 0.35}, "Au–Mo": {"least_angstrom": 2.79, "mean_angstrom": 3.06, "film_atoms": 10, "film_atoms_near_the_least": 6, "near_means_within_angstrom": 0.35}}, "in_the_top_angstrom_of_a_cell_of_the_bare_face": "2 N", "area_angstrom2": 85.1, "film_principal_strains": [0.0258, -0.013], "angle_as_laid_between_film_shortest_in_plane_bond_and_face_shortest_repeat_degrees": 0.0, "k_mesh": [5, 2, 1], "crystals": ["MoN is indexed in P63mc, with a = 5.723 Å, c = 5.630 Å, as DFT relaxed it. It started from the Crystallography Open Database's entry 1532798, which PET-MAD relaxed first."], "structure_relaxed_by_PET_MAD": {"cell_angstrom": [[5.723, 0.0, 0.0], [-2.862, 14.87, 0.0], [0.0, 0.0, 29.761]], "elements": ["N", "N", "N", "N", "N", "N", "N", "N", "N", "Mo", "Mo", "Mo", "Mo", "Mo", "Mo", "Mo", "Mo", "Mo", "Mo", "Mo", "Mo", "N", "N", "N", "N", "N", "N", "N", "N", "N", "N", "N", "N", "Mo", "Mo", "Mo", "Mo", "Mo", "Mo", "Mo", "Mo", "Mo", "Mo", "Mo", "Mo", "N", "N", "N", "N", "N", "N", "N", "N", "N", "N", "N", "N", "Mo", "Mo", "Mo", "Mo", "Mo", "Mo", "Mo", "Mo", "Mo", "Mo", "Mo", "Mo", "N", "N", "N", "N", "N", "N", "N", "N", "N", "N", "N", "N", "Mo", "Mo", "Mo", "Mo", "Mo", "Mo", "Mo", "Mo", "Mo", "Mo", "Mo", "Mo", "N", "N", "N", "Au", "Au", "Au", "Au", "Au", "Au", "Au", "Au", "Au", "Au", "Au", "Au", "Au", "Au", "Au", "Au", "Au", "Au", "Au", "Au", "Au", "Au", "Au", "Au", "Au", "Au", "Au", "Au", "Au", "Au", "Au", "Au", "Au", "Au", "Au", "Au", "Au", "Au", "Au", "Au"], "positions_angstrom": [[2.853, 3.297, 5.509], [-0.009, 8.253, 5.509], [2.853, 13.21, 5.509], [1.432, 0.835, 5.507], [4.294, 5.792, 5.507], [1.432, 10.748, 5.507], [1.422, 5.79, 5.5], [-1.439, 10.746, 5.5], [4.284, 0.833, 5.5], [5.722, -0.0, 6.669], [2.86, 4.956, 6.669], [-0.001, 9.913, 6.669], [4.248, 2.454, 6.607], [1.387, 7.411, 6.607], [-1.475, 12.368, 6.607], [1.474, 2.451, 6.612], [-1.388, 7.408, 6.612], [1.474, 12.365, 6.612], [2.859, 0.045, 6.61], [-0.003, 5.002, 6.61], [2.859, 9.958, 6.61], [0.003, 3.298, 7.914], [2.865, 8.255, 7.914], [0.003, 13.212, 7.914], [1.44, 0.82, 8.093], [4.302, 5.777, 8.093], [1.44, 10.734, 8.093], [4.271, 0.84, 8.061], [1.409, 5.797, 8.061], [-1.452, 10.754, 8.061], [2.863, 3.303, 8.106], [0.001, 8.26, 8.106], [2.863, 13.216, 8.106], [5.654, 0.058, 9.484], [2.792, 5.015, 9.484], [-0.07, 9.971, 9.484], [1.321, 2.517, 9.449], [4.182, 7.473, 9.449], [1.321, 12.43, 9.449], [0.048, 4.83, 9.457], [2.91, 9.787, 9.457], [0.048, 14.743, 9.457], [4.413, 2.506, 9.453], [1.551, 7.462, 9.453], [-1.311, 12.419, 9.453], [2.862, 1.652, 10.747], [-0.0, 6.609, 10.747], [2.862, 11.566, 10.747], [4.292, 4.131, 10.925], [1.43, 9.088, 10.925], [-1.432, 14.044, 10.925], [0.0, 1.651, 10.925], [2.862, 6.608, 10.925], [0.0, 11.565, 10.925], [1.432, 4.131, 10.925], [-1.43, 9.088, 10.925], [1.432, 14.044, 10.925], [-2.815, 14.797, 12.315], [2.902, 4.879, 12.328], [0.044, 9.838, 12.323], [4.187, 2.463, 12.282], [1.321, 7.426, 12.297], [-1.533, 12.384, 12.291], [1.521, 2.458, 12.298], [-1.338, 7.412, 12.291], [1.522, 12.377, 12.308], [2.805, 0.112, 12.276], [-0.045, 5.076, 12.277], [2.809, 10.039, 12.264], [-0.007, 3.319, 13.674], [2.854, 8.27, 13.648], [-0.004, 13.209, 13.695], [1.409, 0.832, 13.752], [4.278, 5.778, 13.74], [1.421, 10.764, 13.744], [4.3, 0.81, 13.676], [1.454, 5.796, 13.696], [-1.411, 10.741, 13.664], [2.828, 3.298, 16.098], [-0.081, 8.222, 16.084], [2.814, 13.176, 16.144], [5.698, 0.0, 15.07], [2.849, 5.007, 15.096], [-0.007, 9.926, 15.06], [1.404, 2.506, 15.034], [-1.448, 7.459, 14.995], [1.391, 12.383, 15.088], [0.014, 4.972, 15.077], [2.874, 9.903, 15.031], [2.855, -0.012, 15.066], [4.281, 2.473, 15.017], [1.458, 7.454, 15.077], [-1.442, 12.364, 15.054], [4.237, 0.82, 16.201], [1.374, 5.812, 16.25], [-1.494, 10.669, 16.221], [4.435, 9.663, 18.157], [5.441, 13.287, 17.444], [4.296, 15.796, 17.405], [5.434, 18.465, 18.24], [4.748, 21.672, 18.14], [7.333, 9.667, 17.537], [7.924, 12.361, 18.138], [1.561, 15.557, 18.295], [2.748, 18.186, 17.4], [1.537, 20.69, 17.421], [3.253, 8.138, 20.11], [3.396, 11.126, 20.251], [3.442, 14.144, 19.959], [3.42, 17.06, 19.974], [3.378, 19.958, 19.937], [6.087, 8.15, 20.03], [6.242, 11.03, 19.963], [6.208, 13.896, 20.155], [6.271, 17.012, 20.333], [6.325, 20.142, 20.15], [4.816, 9.601, 22.211], [4.816, 12.575, 22.211], [4.816, 15.549, 22.211], [4.816, 18.523, 22.211], [4.816, 21.497, 22.211], [7.677, 9.601, 22.211], [7.677, 12.575, 22.211], [1.954, 15.549, 22.211], [1.954, 18.523, 22.211], [1.954, 21.497, 22.211], [3.385, 8.114, 24.261], [3.385, 11.088, 24.261], [3.385, 14.062, 24.261], [3.385, 17.036, 24.261], [3.385, 20.01, 24.261], [6.246, 8.114, 24.261], [6.246, 11.088, 24.261], [6.246, 14.062, 24.261], [6.246, 17.036, 24.261], [6.246, 20.01, 24.261]]}, "structure_relaxed_by_DFT": {"cell_angstrom": [[5.723, 0.0, 0.0], [-2.862, 14.87, 0.0], [0.0, 0.0, 29.761]], "elements": ["N", "N", "N", "N", "N", "N", "N", "N", "N", "Mo", "Mo", "Mo", "Mo", "Mo", "Mo", "Mo", "Mo", "Mo", "Mo", "Mo", "Mo", "N", "N", "N", "N", "N", "N", "N", "N", "N", "N", "N", "N", "Mo", "Mo", "Mo", "Mo", "Mo", "Mo", "Mo", "Mo", "Mo", "Mo", "Mo", "Mo", "N", "N", "N", "N", "N", "N", "N", "N", "N", "N", "N", "N", "Mo", "Mo", "Mo", "Mo", "Mo", "Mo", "Mo", "Mo", "Mo", "Mo", "Mo", "Mo", "N", "N", "N", "N", "N", "N", "N", "N", "N", "N", "N", "N", "Mo", "Mo", "Mo", "Mo", "Mo", "Mo", "Mo", "Mo", "Mo", "Mo", "Mo", "Mo", "N", "N", "N", "Au", "Au", "Au", "Au", "Au", "Au", "Au", "Au", "Au", "Au", "Au", "Au", "Au", "Au", "Au", "Au", "Au", "Au", "Au", "Au", "Au", "Au", "Au", "Au", "Au", "Au", "Au", "Au", "Au", "Au", "Au", "Au", "Au", "Au", "Au", "Au", "Au", "Au", "Au", "Au"], "positions_angstrom": [[2.853, 3.297, 5.509], [-0.009, 8.253, 5.509], [2.853, 13.21, 5.509], [1.432, 0.835, 5.507], [4.294, 5.792, 5.507], [1.432, 10.748, 5.507], [1.422, 5.79, 5.5], [-1.439, 10.746, 5.5], [4.284, 0.833, 5.5], [5.722, -0.0, 6.669], [2.86, 4.956, 6.669], [-0.001, 9.913, 6.669], [4.248, 2.454, 6.607], [1.387, 7.411, 6.607], [-1.475, 12.368, 6.607], [1.474, 2.451, 6.612], [-1.388, 7.408, 6.612], [1.474, 12.365, 6.612], [2.859, 0.045, 6.61], [-0.003, 5.002, 6.61], [2.859, 9.958, 6.61], [0.003, 3.298, 7.914], [2.865, 8.255, 7.914], [0.003, 13.212, 7.914], [1.44, 0.82, 8.093], [4.302, 5.777, 8.093], [1.44, 10.734, 8.093], [4.271, 0.84, 8.061], [1.409, 5.797, 8.061], [-1.452, 10.754, 8.061], [2.863, 3.303, 8.106], [0.001, 8.26, 8.106], [2.863, 13.216, 8.106], [5.654, 0.058, 9.484], [2.792, 5.015, 9.484], [-0.07, 9.971, 9.484], [1.321, 2.517, 9.449], [4.182, 7.473, 9.449], [1.321, 12.43, 9.449], [0.048, 4.83, 9.457], [2.91, 9.787, 9.457], [0.048, 14.743, 9.457], [4.413, 2.506, 9.453], [1.551, 7.462, 9.453], [-1.311, 12.419, 9.453], [2.862, 1.652, 10.747], [0.0, 6.609, 10.747], [2.862, 11.566, 10.747], [4.292, 4.131, 10.925], [1.43, 9.088, 10.925], [-1.432, 14.044, 10.925], [0.0, 1.651, 10.925], [2.862, 6.608, 10.925], [0.0, 11.565, 10.925], [1.432, 4.131, 10.925], [-1.43, 9.088, 10.925], [1.432, 14.044, 10.925], [-2.83, 14.856, 12.272], [2.879, 4.929, 12.289], [0.036, 9.901, 12.273], [4.225, 2.402, 12.253], [1.354, 7.369, 12.264], [-1.5, 12.318, 12.26], [1.477, 2.428, 12.271], [-1.368, 7.392, 12.276], [1.478, 12.351, 12.281], [2.82, 0.12, 12.288], [-0.021, 5.083, 12.291], [2.826, 10.046, 12.28], [-0.014, 3.325, 13.685], [2.856, 8.281, 13.659], [-0.021, 13.216, 13.71], [1.399, 0.841, 13.783], [4.277, 5.801, 13.77], [1.425, 10.766, 13.774], [4.283, 0.808, 13.699], [1.438, 5.801, 13.719], [-1.433, 10.745, 13.695], [2.848, 3.324, 16.07], [-0.036, 8.255, 16.048], [2.832, 13.201, 16.133], [5.679, 0.013, 15.079], [2.836, 5.021, 15.089], [-0.025, 9.938, 15.046], [1.4, 2.519, 15.038], [-1.455, 7.478, 15.016], [1.39, 12.404, 15.078], [0.031, 4.988, 15.09], [2.888, 9.905, 15.062], [2.86, 0.009, 15.078], [4.255, 2.469, 15.009], [1.43, 7.452, 15.037], [-1.465, 12.368, 15.054], [4.277, 0.868, 16.191], [1.427, 5.867, 16.246], [-1.419, 10.739, 16.224], [4.364, 9.724, 18.113], [5.51, 13.295, 17.403], [4.304, 15.78, 17.386], [5.458, 18.476, 18.163], [4.813, 21.733, 18.091], [7.295, 9.663, 17.523], [8.006, 12.356, 18.054], [1.584, 15.596, 18.261], [2.773, 18.197, 17.366], [1.555, 20.697, 17.39], [3.32, 8.159, 20.044], [3.392, 11.18, 20.191], [3.472, 14.167, 19.862], [3.44, 17.094, 19.928], [3.344, 20.003, 19.815], [6.142, 8.202, 19.951], [6.24, 11.089, 19.859], [6.225, 13.938, 20.082], [6.274, 17.056, 20.245], [6.292, 20.145, 20.084], [4.819, 9.637, 22.079], [4.819, 12.611, 22.079], [4.819, 15.585, 22.079], [4.819, 18.559, 22.079], [4.819, 21.533, 22.079], [7.68, 9.637, 22.079], [7.68, 12.611, 22.079], [1.957, 15.585, 22.079], [1.957, 18.559, 22.079], [1.957, 21.533, 22.079], [3.388, 8.15, 24.129], [3.388, 11.124, 24.129], [3.388, 14.098, 24.129], [3.388, 17.072, 24.129], [3.388, 20.046, 24.129], [6.25, 8.15, 24.129], [6.25, 11.124, 24.129], [6.25, 14.098, 24.129], [6.25, 17.072, 24.129], [6.25, 20.046, 24.129]]}, "notes_on_the_results": {"warnings": ["The first layer's atoms have moved sideways against one another by 0.6 Å in rms, so that layer has turned or rearranged under the rest of the film, and the results are for that structure. In PET-MAD this placing takes 1.34 J/m² to part, against a median of 1.29 for all 16."]}, "run_times": ["search of a film's placings with PET-MAD (136 atoms): 159 s on 16 vCPUs (AMD EPYC).", "r²SCAN+rVV10 relaxation of a slab, 5 runs (40 to 136 atoms): 44 to 1,294 s each on 16 vCPUs (AMD EPYC, Intel Xeon)."]}